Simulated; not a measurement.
{"film": "amorphous Ga–Zn oxide (Ga:Zn = 5:1)", "defect": "an oxygen vacancy", "method": "Plane-wave PAW DFT in VASP 6.6.1, with the potentials In_d, Ga_d_GW, Zn, O and H, at 450 eV, in a periodic amorphous cell of about 72 metal atoms, made self-consistent at the one k-point (¼, ¼, ¼). Each run begins with a rough one in PBEsol, which in a charged cell gives a BRMIX warning, as it starts from neutral atoms. Every run is a single point at a structure that r²SCAN relaxed in our DFT code, in a cell that a learned potential had quenched. A defect's structure is a minimum from a search about one site. It needn't be the lowest there, nor its charge the stable one. The cell has one defect for about 100 O, and a uniform background cancels any charge. Its O are matched to the perfect film's by the least movement, which also names any vacant site, and a distance from the defect is from the nearest of that site and its H. r²SCAN and LAK are meta-GGAs, and HSE06 is a screened hybrid. A shift is a core electron's binding energy, as XPS sees it, less its element's mean in the perfect cell. An initial-state shift has no hole, and is that of the depth of r²SCAN's 1s level, for the metals too. A shift with the hole comes from the cost in total energy of taking an electron from one atom's O 1s, In 3d, Ga 2p or Zn 2p shell and out of the cell, while the valence electrons relax, without spin, and the atoms and the other core electrons are held. That cost less the 1s level's depth is set against its mean over eight O, or two atoms of that metal, drawn at random from the perfect cell, and the difference is added to the initial-state shift. A defect's cell is aligned with the perfect one on the levels of the half of the atoms that lie furthest from the defect. The atoms described are any hydroxyl's O, the nearest metal to any H on metal and, where electrons are trapped, the nearby metal or pair of metals whose spheres gain most s electrons in r²SCAN. Beside an H, those must also match the metals that hold the electrons in our DFT code. If that leaves no O or no metal, the most changed one is added, which is that within 4 Å whose 1s level the defect moves most, up or down. In, Ga and Zn count as bonded to O within 2.65, 2.35 and 2.5 Å, and to H within 2.45, 2.2 and 2.25, and H to O within 1.3.", "film's_making": "The film is modelled by 8 cubic, periodic and stoichiometric cells of 174 atoms, with no surface and no hydrogen of their own. A learned potential cooled each from a melt, at 10 K/ps from 1,900 to 700 K, at no pressure. r²SCAN relaxed the cells to zero pressure, though a cube keeps a shear stress of about 1 GPa, and aged them: it put a vacancy (neutral, and +2) or a proton at each O, or a hydride beside each metal atom, relaxed, undid that and relaxed again, and kept any form that was over 0.04 eV lower with no O–O or metal–metal bond. A wider search can still find lower ones. A sputtered or ALD film isn't made so, and its structure may differ.", "known_errors": "An initial-state shift can have the wrong sign beside a defect: in our first 450 or so defects, r²SCAN's hole added 0.4 to 1.0 eV at a hydroxyl, and took 0.3 to 1.0 eV from a metal with trapped electrons, 0.2 ± 0.1 from a hydride's metal and 0.1 ± 0.2 from an O beside a vacancy. Beside a charged defect that was alone, with no free carriers, the shifts would be roughly 0.2 eV higher for each positive charge and lower for each negative one, which can be 100% of them, and that isn't added. The few drawn atoms leave the zero of the shifts with a hole unsure by about 0.04 eV, or 8% of a shift of 0.5 eV. In five defects' cells, a cutoff of 600 eV or four k-points moved r²SCAN's shifts by at most 0.01 eV, or 2% of their mean size. Between gases, such shifts were within about 5% of those of PySCF with all electrons, though each metal had only two or three gases. No larger cell was tried, and no second code has repeated a film.", "lab_check": "Against hydroxyls' measured O 1s shifts in eight crystalline hydroxides and oxyhydroxides, r²SCAN's were 14% (0.16 eV) off on average, mostly too small, which passes our bar of 25%. LAK's and HSE06's were 12% off. In amorphous InGaZnO₄, ZnGa₂O₄ and ZnAl₂O₄, seven separations of O 1s from a metal's line, less the same in that metal's own oxide, were 92% (0.23 eV) off in r²SCAN, which misses that bar, though the sources themselves scatter by 0.1 to 0.3 eV. The shifts of metal–metal bonds in GaSe and InSe had the right sign and were 33% too small, but are too few for a test. No shift at a vacancy or a hydride was checked.", "series": "XPS shifts: oxygen vacancies in amorphous Ga–Zn oxide (Ga:Zn = 5:1)", "cell": {"name": "cell 6, site 113", "atoms_with_no_defect": "Ga60 Zn12 O102", "side_Å": 12.78, "film's_density_g/cm³": 5.2}, "charge": "+2", "metals_about_the_vacant_site_in_the_perfect_film": "Ga3", "atoms_within_4_Å_of_the_defect_or_described_below,_by_their_numbers_in_this_cell,_xyz_in_Å": "the vacant site: 0.00 0.00 0.00; O 109: 0.24 2.04 -0.68; Ga 6: -1.56 1.52 -0.35; O 93: -2.15 -0.32 -0.43; Ga 3: -1.19 -1.94 -0.51; Ga 53: 1.88 1.21 -0.82; O 97: 0.30 -2.42 0.59; O 135: 1.85 -0.09 -2.17; O 103: 2.73 0.68 0.77; O 78: -1.39 -0.86 2.44; Ga 40: 0.20 -1.75 2.35; O 85: -0.31 -2.28 -2.11; O 147: 0.34 1.80 2.63; O 172: -2.33 1.90 1.25; Ga 45: 1.90 0.99 2.46; Zn 70: -1.46 1.12 2.85; O 146: 1.57 -0.75 3.09; Ga 42: 1.37 -1.83 -2.78; O 125: 2.51 -2.34 -1.23; O 136: -1.94 2.45 -1.92; Ga 29: 1.64 -3.56 -0.19; Ga 41: -0.14 3.20 -2.30", "atoms": [{"line": "O 1s of atom 93", "is": "the most changed O within 4 Å", "neighbours_(and_how_many_O_each_metal_has)": "Ga at 1.89 Å (4 O), Ga at 1.93 Å (4 O), Ga at 1.94 Å (4 O)", "from_the_defect_Å": 2.22, "in_the_perfect_film": "Ga at 1.82 Å (4 O), Ga at 1.92 Å (5 O), Ga at 1.98 Å (5 O)", "moved_from_there_Å": 0.3, "initial-state_shift_in_r²SCAN_eV": 1.11, "of_which_the_change_from_the_perfect_film_eV": 1.27, "shift_with_the_hole_eV": {"r²SCAN": 1.06, "LAK": 1.1, "HSE06": 1.11}}, {"line": "Ga 2p of atom 6", "is": "the most changed metal within 4 Å", "neighbours": "O at 1.82, 1.86, 1.90 and 1.94 Å; nearest metal Ga at 2.94 Å", "from_the_defect_Å": 2.2, "in_the_perfect_film": "O at 1.85, 1.94, 1.95, 1.98 and 2.07 Å; nearest metal Ga at 2.93 Å", "moved_from_there_Å": 0.26, "initial-state_shift_in_r²SCAN_eV": 0.51, "of_which_the_change_from_the_perfect_film_eV": 0.81, "shift_with_the_hole_eV": {"r²SCAN": 0.52, "LAK": 0.5, "HSE06": 0.57}}], "other_atoms_within_4_Å": {"columns": "the atom (and its neighbours), its distance from the defect in Å, its initial-state shift in r²SCAN, and the change in that from the perfect film, in eV", "rows": ["O 109 (Ga3) 2.16 0.70 0.95", "Ga 3 (4 O, was 5 O) 2.33 0.58 0.65", "Ga 53 (4 O, was 5 O) 2.38 0.67 0.65", "O 97 (Ga3) 2.51 1.18 0.72", "O 135 (Ga3) 2.85 0.00 0.31", "O 103 (Ga3) 2.91 0.93 0.42", "O 78 (Ga2Zn) 2.94 0.56 0.17", "Ga 40 (4 O) 2.94 0.57 0.18", "O 85 (Ga3) 3.12 0.50 0.40", "O 147 (GaZn2, was GaZn3) 3.21 -0.44 -0.11", "O 172 (Ga2Zn) 3.25 -0.14 0.37", "Ga 45 (4 O) 3.26 0.07 0.02", "Zn 70 (4 O) 3.40 -0.07 0.11", "O 146 (Ga3) 3.55 0.65 0.14", "Ga 42 (5 O) 3.60 0.11 0.23", "O 125 (Ga3) 3.65 0.17 0.15", "O 136 (Ga3) 3.66 0.30 0.33", "Ga 29 (4 O) 3.92 0.85 0.37", "Ga 41 (5 O, was 4 O) 3.95 0.47 0.52"]}, "initial-state_shifts_in_r²SCAN_of_the_cell's_101_O": {"mean_change_from_the_perfect_film_of_the_12_within_4_Å_eV": 0.43, "greatest_eV": {"here": 1.28, "at_the_same_sites_in_the_perfect_film": 1.24}, "number_over_+0.8_eV": {"here": 9, "at_the_same_sites_in_the_perfect_film": 4}}, "rough_addition_to_the_shifts_beside_the_defect_if_it_were_alone,_with_no_background_or_free_carriers,_as_a_point_charge_in_the_film's_calculated_static_permittivity_eV": 0.47, "mean_seconds_for_one_hole_on_16_vCPUs,_with_the_last_two_starting_from_r²SCAN's_orbitals": {"the start in PBEsol": 294, "r²SCAN": 357, "LAK": 398, "HSE06": 3464}, "run_times": ["r²SCAN ground state, with core levels and field gradients, in VASP, 2 runs (173 to 174 atoms): 408 to 633 s each on 16 vCPUs (AMD EPYC).", "single points with a core hole in r²SCAN, then LAK, then HSE06, in VASP, 2 runs (173 atoms): 4,110 to 4,917 s each on 16 vCPUs (Intel Xeon).", "LAK ground state, with core levels and field gradients, in VASP (173 atoms): 781 s on 16 vCPUs (AMD EPYC).", "HSE06 ground state, with core levels and field gradients, in VASP (173 atoms): 3,631 s on 16 vCPUs (AMD EPYC)."]}